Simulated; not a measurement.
{"formula": "CaHf(SO4)3", "space_group": "R3c", "property": "phonon spectrum", "method": {"name": "harmonic phonons by finite displacements in r²SCAN", "program": "The DFT code for the forces and phonopy 4.13 for the interpolation, with our own scripts for the force constants and sums", "known_error": "In our tests of r²SCAN on insulators without moments, the highest optical frequency at Γ, without any longitudinal shift, was typically 1.3% from the measured one (91 crystals) and the entropy at 298 K 1.2% (62), with nine in ten within about 6 and 4%, but one soft polar mode was 30% too low."}, "notes": ["The force constants are from frozen waves at 4 distinct wavevectors, on a superlattice that is at least 17 Å across.", "The LO–TO splitting is from Born charges and ε∞ found by perturbation theory with r²SCAN.", "The sums over the modes are given whether or not the crystal survives to each temperature, and leave out anharmonicity and thermal expansion.", "An instability between the calculated wavevectors could be missed, as could a weak one to a uniform strain.", "The Debye temperature is that of a Debye spectrum with the same mean frequency, and can lie far from the usual one, which rests on the sound waves.", "The dispersion's lines are in the reciprocal axes of the conventional cell, and run from Γ up to the wave that doubles the primitive cell. A point with * is interpolated, which is least sure for the lowest branches, and can make a real mode imaginary. At ζ = 0 the longitudinal modes have their shift for that direction. Only the lowest and the highest modes are listed, and … stands for the rest.", "Wavevectors q are in the reciprocal axes of the conventional cell.", "The values leave out spin–orbit coupling.", "The remaining notes are on the crystal's structure and ground state.", "The gap in r²SCAN is typically 20 to 30% too narrow, by our tests."], "values": {"has_imaginary_modes": false, "highest_frequency_cm-1": 1356, "optical_frequencies_at_gamma_cm-1": [42, 42, 53, 70, 70, 86, 94, 94, 94, 94, 98, 98, 112, 112, 119, 123, 123, 130, 130, 130, 136, 148, 148, 152, 156, 156, 175, 179, 179, 180, 186, 186, 197, 255, 260, 261, 261, 270, 270, 289, 292, 292, 302, 302, 355, 413, 413, 433, 433, 433, 439, 444, 444, 448, 448, 453, 453, 582, 582, 588, 593, 593, 595, 608, 608, 617, 617, 617, 623, 652, 653, 653, 660, 661, 661, 951, 951, 954, 959, 959, 1009, 1009, 1015, 1032, 1032, 1075, 1171, 1171, 1177, 1183, 1183, 1186, 1248, 1263, 1263, 1277, 1285, 1285, 1356], "frequencies_at_zone_boundary_cm-1": {"q = (1/2, 0, 1/2)": [26, 26, 54, 54, 55, 55, 72, 72, 79, 79, 86, 86, 101, 101, 107, 107, 119, 119, 125, 125, 131, 131, 140, 140, 156, 156, 159, 159, 164, 164, 171, 171, 176, 176, 186, 186, 256, 256, 264, 264, 276, 276, 294, 294, 300, 300, 353, 353, 416, 416, 428, 428, 433, 433, 446, 446, 449, 449, 455, 455, 584, 584, 590, 590, 596, 596, 612, 612, 615, 615, 621, 621, 653, 653, 656, 656, 662, 662, 951, 951, 956, 956, 1009, 1009, 1019, 1019, 1037, 1037, 1114, 1114, 1174, 1174, 1194, 1194, 1228, 1228, 1269, 1269, 1277, 1277, 1341, 1341], "q = (0, 1/2, 1)": [34, 42, 45, 45, 50, 60, 62, 70, 72, 76, 81, 83, 88, 92, 93, 108, 108, 110, 115, 117, 130, 137, 140, 144, 148, 151, 156, 162, 163, 171, 173, 179, 188, 190, 203, 209, 252, 259, 266, 270, 270, 273, 290, 291, 293, 301, 337, 344, 418, 422, 423, 425, 430, 436, 446, 446, 448, 449, 455, 455, 582, 587, 588, 593, 594, 595, 608, 614, 615, 615, 620, 621, 653, 654, 655, 659, 661, 663, 952, 953, 954, 958, 1010, 1012, 1020, 1024, 1028, 1034, 1097, 1124, 1174, 1180, 1185, 1195, 1221, 1235, 1266, 1277, 1278, 1284, 1330, 1345], "q = (0, 0, 3/2)": [54, 54, 65, 65, 65, 65, 76, 76, 76, 76, 87, 87, 95, 95, 95, 95, 117, 117, 129, 129, 129, 129, 137, 137, 162, 162, 162, 162, 162, 162, 171, 171, 171, 171, 181, 181, 265, 265, 265, 265, 268, 268, 297, 297, 297, 297, 357, 357, 423, 423, 423, 423, 436, 436, 446, 446, 446, 446, 454, 454, 588, 588, 588, 588, 593, 593, 613, 613, 613, 613, 620, 620, 657, 657, 657, 657, 658, 658, 954, 954, 954, 954, 1022, 1022, 1022, 1022, 1026, 1026, 1120, 1120, 1176, 1176, 1176, 1176, 1230, 1230, 1275, 1275, 1275, 1275, 1343, 1343]}, "dispersion_cm-1": {"(ζ, 0, 0)": {"ζ = 0": [0, 0, 0, 42, 42, 53, 70, 70, 86, 93, 94, 94, 94, 98, 98, 112, 112, 119, 123, 123, "…", 1266, 1277, 1285, 1321, 1356], "ζ = 3/4*": [33, 44, 48, 55, 58, 60, 68, 70, 79, 85, 86, 90, 92, 97, 104, "…", 1274, 1276, 1281, 1336, 1347], "ζ = 3/2": [34, 42, 45, 45, 50, 60, 62, 70, 72, 76, 81, 83, 88, 92, 93, "…", 1277, 1278, 1284, 1330, 1345]}, "(ζ, ζ, 0)": {"ζ = 0": [0, 0, 0, 42, 42, 53, 70, 70, 86, 93, 94, 94, 94, 98, 98, 112, 112, 119, 123, 123, "…", 1266, 1277, 1285, 1321, 1356], "ζ = 1/3*": [21, 41, 44, 48, 55, 60, 63, 67, 72, 79, 82, 88, 91, 97, 104, "…", 1273, 1276, 1281, 1340, 1340], "ζ = 1/2": [34, 42, 45, 45, 50, 60, 62, 70, 72, 76, 81, 83, 88, 92, 93, "…", 1277, 1278, 1284, 1330, 1345]}, "(0, 0, ζ)": {"ζ = 0": [0, 0, 0, 42, 42, 53, 70, 70, 86, 94, 94, 94, 94, 98, 98, 112, 112, 122, 123, 123, 130, 130, 130, 139, 148, 148, "…", 1248, 1263, 1263, 1285, 1285, 1327, 1356], "ζ = 3/4*": [41, 41, 42, 54, 54, 56, 69, 69, 85, 88, 88, 88, 95, 99, 99, 110, 110, 118, 118, 129, 130, 133, 133, "…", 1243, 1267, 1267, 1282, 1282, 1332, 1353], "ζ = 3/2": [54, 54, 65, 65, 65, 65, 76, 76, 76, 76, 87, 87, 95, 95, 95, 95, 117, 117, 129, 129, 129, 129, 137, 137, 162, 162, 162, 162, 162, 162, 171, 171, 171, 171, 181, 181, 265, 265, 265, 265, 268, 268, 297, 297, 297, 297, "…", 1120, 1120, 1176, 1176, 1176, 1176, 1230, 1230, 1275, 1275, 1275, 1275, 1343, 1343]}}, "density_of_states": {"bin_width_cm-1": 100, "percent_of_modes": [14, 21, 10, 3, 12, 6, 12, 0, 0, 4, 6, 5, 6, 2]}, "mean_frequency_cm-1": 502, "mean_frequency_by_element_cm-1": {"Ca": 234, "Hf": 161, "S": 699, "O": 504}, "debye_temperature_of_the_mean_frequency_K": 964, "widest_gap_cm-1": 288, "branch_groups": [{"branches": 36, "range_cm-1": [0, 210], "kinetic_energy_percent": {"O": 68, "Hf": 15, "S": 12}}, {"branches": 10, "range_cm-1": [251, 303], "kinetic_energy_percent": {"O": 49, "Ca": 41}}, {"branches": 2, "range_cm-1": [337, 362], "kinetic_energy_percent": {"O": 75, "S": 13}}, {"branches": 12, "range_cm-1": [413, 455], "kinetic_energy_percent": {"O": 99}}, {"branches": 6, "range_cm-1": [582, 597], "kinetic_energy_percent": {"O": 73, "S": 26}}, {"branches": 6, "range_cm-1": [608, 624], "kinetic_energy_percent": {"O": 63, "S": 36}}, {"branches": 6, "range_cm-1": [652, 663], "kinetic_energy_percent": {"O": 71, "S": 27}}, {"branches": 4, "range_cm-1": [951, 959], "kinetic_energy_percent": {"O": 61, "S": 39}}, {"branches": 6, "range_cm-1": [1003, 1057], "kinetic_energy_percent": {"O": 85, "S": 14}}, {"branches": 8, "range_cm-1": [1075, 1248], "kinetic_energy_percent": {"O": 71, "S": 29}}, {"branches": 4, "range_cm-1": [1263, 1285], "kinetic_energy_percent": {"O": 57, "S": 43}}, {"branches": 2, "range_cm-1": [1321, 1356], "kinetic_energy_percent": {"O": 57, "S": 43}}], "zero_point_energy_meV_per_atom": 93.5, "vibrational_free_energy_meV_per_atom": {"50 K": 93, "100 K": 91, "200 K": 80, "298 K": 63, "600 K": -19, "1000 K": -180}, "vibrational_entropy_J_per_K_mol_atoms": {"50 K": 2.4, "100 K": 6.5, "200 K": 13.6, "298 K": 19.4, "600 K": 32.6, "1000 K": 44.0}, "isochoric_heat_capacity_J_per_K_mol_atoms": {"50 K": 4.1, "100 K": 8.0, "200 K": 12.8, "298 K": 16.1, "600 K": 21.2, "1000 K": 23.4}, "isochoric_specific_heat_at_298_K_J_per_g_K": 0.539, "mean_on_site_force_constant_N_per_m": {"Ca": 154, "Hf": 400, "S": 1276, "O": 382}, "rms_displacement_along_one_axis_at_298_K_Å": {"Ca": 0.103, "Hf": 0.076, "S": 0.099, "O": 0.161}, "rms_displacement_along_one_axis_at_0_K_Å": {"Ca": 0.049, "Hf": 0.03, "S": 0.044, "O": 0.072}, "rms_displacement_by_axis_at_298_K_Å": {"Ca": {"c": 0.105, "perpendicular to c": 0.102}, "Hf": {"c": 0.074, "perpendicular to c": 0.077}, "S": {"c": 0.098, "perpendicular to c": 0.1}, "O": {"c": 0.16, "perpendicular to c": 0.162}}}, "structure": {"cell": {"a": 8.948, "c": 23.542}, "sites": [["Ca", "6a", 0, 0, -0.0015], ["Hf", "6a", 0, 0, 0.2103], ["S", "18b", 0.0702, 0.3718, 0.2763], ["O", "18b", 0.0279, 0.207, 0.5617], ["O", "18b", 0.0786, 0.2126, 0.2616], ["O", "18b", 0.0914, 0.4363, 0.6277], ["O", "18b", 0.194, 0.452, 0.3253]], "relaxed_in": "r²SCAN", "starting_structure": "a calculated one from the Materials Project"}, "ground_state": {"method": "r²SCAN", "program": "dft", "energy_above_hull_meV_per_atom": 0, "magnetic_order": "none"}, "notes_on_the_results": {"notes": ["The optical frequencies at Γ are without the shift of the longitudinal modes, which takes none above the highest.", "The zone's boundary is listed only where a wave doubles the cell. The softest mode there has 76% of its kinetic energy on O and 15% on S, and moves the atoms mostly perpendicular to c. O moves furthest."]}, "run_times": {"this_property": ["r²SCAN single point (34 atoms, 32 k-points): 39 s on 4 vCPUs (AMD EPYC).", "r²SCAN single point, 153 runs: from 10 s (34 atoms, 32 k-points) to 81 s (68 atoms, 16 k-points) on 16 vCPUs (AMD EPYC), summing to 67 min.", "r²SCAN DFPT permittivity and Born charges with their ground state (34 atoms, 16 k-points, further k-points of its own for the field's response): 24 s on 16 vCPUs (AMD EPYC).", "phonopy, phonon spectrum and thermal properties from given force constants (34 atoms): 11 s on 4 vCPUs (AMD EPYC).", "phonopy, phonon density of states from given force constants (34 atoms): 5 s on 4 vCPUs (AMD EPYC).", "phonopy, phonon dispersion from given force constants (34 atoms): 2 s on 4 vCPUs (AMD EPYC).", "Together these used 18 vCPU-hours."]}}